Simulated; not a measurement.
{"formula": "BaPuV2O8", "space_group": "C2/m", "property": "Bader charges", "method": {"name": "r²SCAN+U (U = 1 eV on Pu and 1 eV on V), with Bader's analysis of the density", "program": "our DFT code", "known_error": "In our tests on over 100 crystals, our DFT code's and VASP's mean charges of an element differed by 0.01 e in the median, and by about 0.3 e at most, in perchlorates, where our DFT code's match a calculation with all the electrons."}, "notes": ["Sites are numbered by element in the order of the structure's list, and are given only where an element's atoms differ by 0.05 e or more.", "A Bader charge is not an oxidation state: in a salt it's usually smaller, and in an alloy it also counts how the atoms share the space.", "Our own script averages the atoms' charges, and gives any maximum of the density on a bond between two like atoms of a non-metal or metalloid to those atoms.", "The values leave out spin–orbit coupling.", "The remaining notes are on the crystal's structure and ground state.", "r²SCAN+U can choose the wrong magnetic order, or give one to a crystal that really has none."], "caution": "The crystal's structure or ground state is in some doubt; see the notes after the results.", "structure": {"cell": {"a": 8.777, "b": 5.782, "c": 8.102, "beta": 92.48}, "sites": [["Ba", "2a", 0, 0, 0], ["Pu", "2c", 0, 0, 0.5], ["V", "4i", 0.378, 0, 0.7302], ["O", "4i", 0.2443, 0, 0.5707], ["O", "4i", 0.3045, 0, 0.9149], ["O", "8j", -0.0144, 0.249, 0.7115]], "relaxed_in": "r²SCAN+U (U = 1 eV on Pu and 1 eV on V)", "starting_structure": "a calculated one from the Open Quantum Materials Database"}, "values": {"mean_charges_e": {"Ba": 1.7, "Pu": 2.6, "V": 2.28, "O": -1.11}, "charges_of_unlike_sites_e": {"O1": -1.08, "O2": -1.03, "O3": -1.16}, "mean_basin_volumes_Å3": {"Ba": 25.9, "Pu": 16.4, "V": 7.7, "O": 17.8}}, "ground_state": {"method": "r²SCAN+U", "program": "our DFT code", "energy_above_hull_meV_per_atom": 26, "magnetic_order": "ferromagnetic", "kind_of_order_is_decided_in_this_method": false}, "notes_on_the_results": {"notes": ["The basins leave out 2% of the cell, where the density is under 0.001 electrons per bohr³.", "The remaining notes are on the crystal's structure and ground state.", "The ground state's moments on plutonium are the spins alone, without the orbital moments that spin–orbit coupling brings. The real moments on plutonium, and their order, may be quite different, or they may vanish.", "The magnetic order is undecided, since the lowest states are too close to rank with confidence.", "The gap depends on the order: in r²SCAN+U and on the same k-points, another state, with opposed spins and no net moment, has a gap that is 0.06 eV wider."]}, "run_times": {"this_property": ["Our DFT code, r²SCAN+U single point with Bader charges (12 atoms, 240 k-points, spin-polarised): 47 s on 16 vCPUs (Intel Xeon)."]}}